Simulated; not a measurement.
{"series": "Permittivity and gap: perovskite LaScO₃, as a (001) film under biaxial strain", "what_changes": "the strain", "about": "These values are gathered from the members' own records, and the series may have further members that aren't given here. A pair of members is compared in the methods that have both. The methods disagree on it if two put it in opposite orders, each by more than any stated margin, and it's otherwise too close to tell if one is within that margin. Signs are counted likewise. A percentage is null where the mean size is within the margin. Agreement between methods doesn't show that they're right.", "quantities": [{"quantity": "1000 over the static permittivity normal to the film", "methods_and_checks": ["DFT in VASP at 0 K, in small ordered cells, from structures that the learned potential PET-MAD proposed. Each functional has its own relaxations. A ferroelectric cell's permittivity is that of one frozen domain. So a dopant or strain that makes it more polar can lower it here, and yet raise it at room temperature, by bringing the Curie point nearer. No such permittivity has a check against measurements. Of the checks against measurements that bear on such cells, r²SCAN+rVV10 passed 2 and missed 1, as the members' records say."], "members": [{"member": "−3%", "r²SCAN+rVV10": 29.3, "PBEsol": 27.1, "LDA": 28.8}, {"member": "−2%", "r²SCAN+rVV10": 31.2, "PBEsol": 29.3, "LDA": 31.1}, {"member": "−1%", "r²SCAN+rVV10": 32.7, "PBEsol": 30.7, "LDA": 32.8}, {"member": "0%", "r²SCAN+rVV10": 33.7, "PBEsol": 32.2, "LDA": 34.0}, {"member": "+1%", "r²SCAN+rVV10": 34.6, "PBEsol": 33.2, "LDA": 35.1}, {"member": "+2%", "r²SCAN+rVV10": 35.2, "PBEsol": 34.0, "LDA": 35.7}, {"member": "+3%", "r²SCAN+rVV10": 35.5, "PBEsol": 34.3, "LDA": 36.2}], "agreement": {"margin": 0.5, "all methods": {"on_each_member's_sign": {"agree": 7, "disagree": 0}, "on_each_pair's_order": {"agree": 20, "disagree": 0, "too_close_to_tell": 1}}, "PBEsol against r²SCAN+rVV10": {"on_each_member's_sign": {"agree": 7, "disagree": 0}, "on_each_pair's_order": {"agree": 20, "disagree": 0, "too_close_to_tell": 1}, "mean_difference": -1.63, "mean_absolute_difference_as_percent_of_the_mean_size": 4.9, "mean_absolute_difference_in_changes_between_members_as_percent_of_their_mean_size": 17.9}, "LDA against r²SCAN+rVV10": {"on_each_member's_sign": {"agree": 7, "disagree": 0}, "on_each_pair's_order": {"agree": 20, "disagree": 0, "too_close_to_tell": 1}, "mean_difference": 0.214, "mean_absolute_difference_as_percent_of_the_mean_size": 1.2, "mean_absolute_difference_in_changes_between_members_as_percent_of_their_mean_size": 18.2}}}, {"quantity": "1000 over the mean static permittivity", "methods_and_checks": ["DFT in VASP at 0 K, in small ordered cells, from structures that the learned potential PET-MAD proposed. Each functional has its own relaxations. A ferroelectric cell's permittivity is that of one frozen domain. So a dopant or strain that makes it more polar can lower it here, and yet raise it at room temperature, by bringing the Curie point nearer. No such permittivity has a check against measurements. Of the checks against measurements that bear on such cells, r²SCAN+rVV10 passed 2 and missed 1, as the members' records say."], "members": [{"member": "−3%", "r²SCAN+rVV10": 36.2, "PBEsol": 33.7, "LDA": 35.5}, {"member": "−2%", "r²SCAN+rVV10": 35.9, "PBEsol": 33.8, "LDA": 35.5}, {"member": "−1%", "r²SCAN+rVV10": 35.0, "PBEsol": 32.9, "LDA": 34.8}, {"member": "0%", "r²SCAN+rVV10": 33.6, "PBEsol": 31.6, "LDA": 33.4}, {"member": "+1%", "r²SCAN+rVV10": 31.9, "PBEsol": 30.0, "LDA": 31.6}, {"member": "+2%", "r²SCAN+rVV10": 29.7, "PBEsol": 27.9, "LDA": 29.6}, {"member": "+3%", "r²SCAN+rVV10": 27.2, "PBEsol": 25.4, "LDA": 27.0}], "agreement": {"margin": 0.5, "all methods": {"on_each_member's_sign": {"agree": 7, "disagree": 0}, "on_each_pair's_order": {"agree": 20, "disagree": 0, "too_close_to_tell": 1}}, "PBEsol against r²SCAN+rVV10": {"on_each_member's_sign": {"agree": 7, "disagree": 0}, "on_each_pair's_order": {"agree": 20, "disagree": 0, "too_close_to_tell": 1}, "mean_difference": -2.03, "mean_absolute_difference_as_percent_of_the_mean_size": 6.2, "mean_absolute_difference_in_changes_between_members_as_percent_of_their_mean_size": 6.8}, "LDA against r²SCAN+rVV10": {"on_each_member's_sign": {"agree": 7, "disagree": 0}, "on_each_pair's_order": {"agree": 20, "disagree": 0, "too_close_to_tell": 1}, "mean_difference": -0.3, "mean_absolute_difference_as_percent_of_the_mean_size": 0.9, "mean_absolute_difference_in_changes_between_members_as_percent_of_their_mean_size": 5.4}}}, {"quantity": "the permittivity between fields of ±1 MV/cm normal to the film", "methods_and_checks": ["DFT in VASP at 0 K, in small ordered cells, from structures that the learned potential PET-MAD proposed. Each functional has its own relaxations. For such cells it has no check against measurements."], "members": [{"member": "−3%", "r²SCAN+rVV10": 34.0, "PBEsol": 37.0, "LDA": 34.8}, {"member": "−2%", "r²SCAN+rVV10": 32.0, "PBEsol": 34.2, "LDA": 32.3}, {"member": "−1%", "r²SCAN+rVV10": 30.5, "PBEsol": 32.8, "LDA": 30.8}, {"member": "0%", "r²SCAN+rVV10": 29.5, "PBEsol": 31.2, "LDA": 29.5}, {"member": "+1%", "r²SCAN+rVV10": 28.7, "PBEsol": 30.4, "LDA": 28.7}, {"member": "+2%", "r²SCAN+rVV10": 28.2, "PBEsol": 29.7, "LDA": 28.1}, {"member": "+3%", "r²SCAN+rVV10": 27.9, "PBEsol": 29.2, "LDA": 27.8}], "agreement": {"margin": 1.0, "all methods": {"on_each_member's_sign": {"agree": 7, "disagree": 0}, "on_each_pair's_order": {"agree": 16, "disagree": 0, "too_close_to_tell": 5}}, "PBEsol against r²SCAN+rVV10": {"on_each_member's_sign": {"agree": 7, "disagree": 0}, "on_each_pair's_order": {"agree": 16, "disagree": 0, "too_close_to_tell": 5}, "mean_difference": 1.96, "mean_absolute_difference_as_percent_of_the_mean_size": 6.5, "mean_absolute_difference_in_changes_between_members_as_percent_of_their_mean_size": 26.0}, "LDA against r²SCAN+rVV10": {"on_each_member's_sign": {"agree": 7, "disagree": 0}, "on_each_pair's_order": {"agree": 16, "disagree": 0, "too_close_to_tell": 5}, "mean_difference": 0.171, "mean_absolute_difference_as_percent_of_the_mean_size": 0.8, "mean_absolute_difference_in_changes_between_members_as_percent_of_their_mean_size": 13.7}}}, {"quantity": "the gap, in eV", "methods_and_checks": ["DFT in VASP at 0 K, in small ordered cells, from structures that the learned potential PET-MAD proposed. Each functional has its own relaxations, but for the hybrids and any G₀W₀, which are on the r²SCAN+rVV10 structures. Of the checks against measurements that bear on such cells, HSE06 passed 1 and missed none, as the members' records say."], "members": [{"member": "−3%", "r²SCAN+rVV10": 4.49, "PBEsol": 3.89, "LDA": 3.86, "HSE06": 5.84, "dielectric-dependent hybrid": 6.02}, {"member": "−2%", "r²SCAN+rVV10": 4.51, "PBEsol": 3.92, "LDA": 3.89, "HSE06": 5.87, "dielectric-dependent hybrid": 6.05}, {"member": "−1%", "r²SCAN+rVV10": 4.52, "PBEsol": 3.94, "LDA": 3.89, "HSE06": 5.88, "dielectric-dependent hybrid": 6.06}, {"member": "0%", "r²SCAN+rVV10": 4.51, "PBEsol": 3.93, "LDA": 3.89, "HSE06": 5.87, "dielectric-dependent hybrid": 6.07}, {"member": "+1%", "r²SCAN+rVV10": 4.49, "PBEsol": 3.92, "LDA": 3.87, "HSE06": 5.85, "dielectric-dependent hybrid": 6.05}, {"member": "+2%", "r²SCAN+rVV10": 4.46, "PBEsol": 3.9, "LDA": 3.86, "HSE06": 5.82, "dielectric-dependent hybrid": 6.01}, {"member": "+3%", "r²SCAN+rVV10": 4.42, "PBEsol": 3.87, "LDA": 3.83, "HSE06": 5.77, "dielectric-dependent hybrid": 5.98}], "agreement": {"margin": 0.02, "all methods": {"on_each_member's_sign": {"agree": 7, "disagree": 0}, "on_each_pair's_order": {"agree": 8, "disagree": 0, "too_close_to_tell": 13}}, "PBEsol against r²SCAN+rVV10": {"on_each_member's_sign": {"agree": 7, "disagree": 0}, "on_each_pair's_order": {"agree": 8, "disagree": 0, "too_close_to_tell": 13}, "mean_difference": -0.576, "mean_absolute_difference_as_percent_of_the_mean_size": 12.8, "mean_absolute_difference_in_changes_between_members_as_percent_of_their_mean_size": 52.4}, "LDA against r²SCAN+rVV10": {"on_each_member's_sign": {"agree": 7, "disagree": 0}, "on_each_pair's_order": {"agree": 10, "disagree": 0, "too_close_to_tell": 11}, "mean_difference": -0.616, "mean_absolute_difference_as_percent_of_the_mean_size": 13.7, "mean_absolute_difference_in_changes_between_members_as_percent_of_their_mean_size": 42.9}, "HSE06 against r²SCAN+rVV10": {"on_each_member's_sign": {"agree": 7, "disagree": 0}, "on_each_pair's_order": {"agree": 12, "disagree": 0, "too_close_to_tell": 9}, "mean_difference": 1.36, "mean_absolute_difference_as_percent_of_the_mean_size": 30.3, "mean_absolute_difference_in_changes_between_members_as_percent_of_their_mean_size": 11.9}, "dielectric-dependent hybrid against r²SCAN+rVV10": {"on_each_member's_sign": {"agree": 7, "disagree": 0}, "on_each_pair's_order": {"agree": 11, "disagree": 0, "too_close_to_tell": 10}, "mean_difference": 1.55, "mean_absolute_difference_as_percent_of_the_mean_size": 34.5, "mean_absolute_difference_in_changes_between_members_as_percent_of_their_mean_size": 35.7}}}]}